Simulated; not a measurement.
{"film": "amorphous In–Ga–Zn oxide (In:Ga:Zn = 3:1:1)", "defect": "an oxygen vacancy", "method": "Plane-wave PAW DFT in VASP 6.6.1, with the potentials In_d, Ga_d_GW, Zn, O and H, at 450 eV, in a periodic amorphous cell of about 72 metal atoms, made self-consistent at the one k-point (¼, ¼, ¼). Each run begins with a rough one in PBEsol, which in a charged cell gives a BRMIX warning, as it starts from neutral atoms. Every run is a single point at a structure that r²SCAN relaxed in our DFT code, in a cell that a learned potential had quenched. A defect's structure is a minimum from a search about one site. It needn't be the lowest there, nor its charge the stable one. The cell has one defect for about 100 O, and a uniform background cancels any charge. Its O are matched to the perfect film's by the least movement, which also names any vacant site, and a distance from the defect is from the nearest of that site and its H. r²SCAN and LAK are meta-GGAs, and HSE06 is a screened hybrid. A quadrupole coupling, as NMR sees it, is C_Q = eQV_zz/h, where V_zz is the largest principal value in size of the electric field gradient at the nucleus, with the atoms at rest and no spin. η is that tensor's asymmetry, from 0 to 1, and near 1 the sign of C_Q means little. Q is 2.85783 for ²H, −25.58 for ¹⁷O, 772 for ¹¹⁵In, 107 for ⁷¹Ga and 122 for ⁶⁷Zn, in mb (Pyykkö, Mol. Phys. 116, 1328, 2018), the last good to 8%. The cores are frozen, so their polarisation is left out. The atoms described are any H, any hydroxyl's O, the nearest metal to any H on metal and, where electrons are trapped, the nearby metal or pair of metals whose spheres gain most s electrons in r²SCAN. Beside an H, those must also match the metals that hold the electrons in our DFT code. If that leaves no O or no metal, the most changed one is added, which is that within 4 Å whose 1s level the defect moves most, up or down. In, Ga and Zn count as bonded to O within 2.65, 2.35 and 2.5 Å, and to H within 2.45, 2.2 and 2.25, and H to O within 1.3.", "film's_making": "The film is modelled by 8 cubic, periodic and stoichiometric cells of 168 atoms, with no surface and no hydrogen of their own. A learned potential cooled each from a melt, at 10 K/ps from 1,900 to 700 K, at no pressure. r²SCAN relaxed the cells to zero pressure, though a cube keeps a shear stress of about 1 GPa, and aged them: it put a vacancy (neutral, and +2) or a proton at each O, or a hydride beside each metal atom, relaxed, undid that and relaxed again, and kept any form that was over 0.04 eV lower with no O–O or metal–metal bond. A wider search can still find lower ones. A sputtered or ALD film isn't made so, and its structure may differ.", "known_errors": "Against PySCF's r²SCAN with all electrons in 11 small molecules, the gradients at In, Ga and Zn were on average 10 to 12% too small with the usual potentials, and 2 to 4% with semicore ones, which free the next s and p shells. With either they were about 4% too small at O, and 3% too large at H. In four cells of amorphous InGaZnO₄, semicore potentials raised In's by 10%, Ga's by 9% and Zn's by 4%. No value here is corrected for that. In five defects' cells with the usual potentials, a cutoff of 600 eV or four k-points moved an element's in r²SCAN by under 1% on average. No larger cell was tried, and no second code has repeated a film.", "lab_check": "Against seven measured couplings of Zn, Ga and O in crystalline oxides and hydroxides, r²SCAN's median miss was 20%, which misses our bar of 15%, LAK's 20% and HSE06's 18%. r²SCAN's were 20 to 26% too small at three Ga, 43% at the one Zn, and up to 17% too large at three O. With semicore potentials, which we tried afterwards, its median miss was 18%. We found none at In or H, or in a film.", "series": "Quadrupole couplings: oxygen vacancies in amorphous In–Ga–Zn oxide (In:Ga:Zn = 3:1:1)", "cell": {"name": "cell 6, site 158", "atoms_with_no_defect": "In42 Ga14 Zn14 O98", "side_Å": 13.04, "film's_density_g/cm³": 6.27}, "charge": "+2", "metals_about_the_vacant_site_in_the_perfect_film": "In3Zn", "atoms_within_4_Å_of_the_defect_or_described_below,_by_their_numbers_in_this_cell,_xyz_in_Å": "the vacant site: 0.00 0.00 0.00; O 118: -0.88 1.57 0.49; Zn 57: 1.12 1.37 1.11; O 90: -0.48 0.05 -2.22; In 10: 0.51 -1.63 -1.55; In 12: -2.21 0.07 0.90; In 39: -0.73 2.01 -1.52; O 79: -2.22 -1.73 -0.23; O 96: 0.91 -2.70 0.20; O 83: 0.81 0.24 2.75; O 92: 2.75 0.88 0.35; O 126: 1.19 2.96 -1.10; O 72: -2.11 -0.24 2.87; O 105: 2.59 -1.71 -1.78; Ga 53: -1.06 3.32 1.40; O 82: 0.61 3.06 2.09", "nuclei": [{"nucleus": "¹⁷O of atom 118", "is": "the most changed O within 4 Å", "neighbours_(and_how_many_O_each_metal_has)": "Ga at 1.98 Å (4 O), In at 2.05 Å (4 O), In at 2.06 Å (5 O), Zn at 2.11 Å (4 O)", "from_the_defect_Å": 1.87, "in_the_perfect_film": "Ga at 1.87 Å (4 O), In at 2.09 Å (5 O), In at 2.16 Å (5 O)", "moved_from_there_Å": 1.25, "in_the_perfect_film_in_r²SCAN": {"C_Q_MHz": 2.63, "η": 0.56}, "C_Q_MHz": {"r²SCAN": -2.15, "LAK": -2.01, "HSE06": -2.28}, "η": {"r²SCAN": 0.53, "LAK": 0.46, "HSE06": 0.58}}, {"nucleus": "¹¹⁵In of atom 12", "is": "the most changed metal within 4 Å", "neighbours": "O at 2.00, 2.03, 2.05 and 2.12 Å; nearest metal Ga at 3.13 Å", "from_the_defect_Å": 2.39, "in_the_perfect_film": "O at 2.04, 2.10, 2.12, 2.16 and 2.21 Å; nearest metal In at 3.14 Å", "moved_from_there_Å": 0.3, "in_the_perfect_film_in_r²SCAN": {"C_Q_MHz": 152, "η": 0.56}, "C_Q_MHz": {"r²SCAN": 197, "LAK": 193, "HSE06": 206}, "η": {"r²SCAN": 0.89, "LAK": 0.88, "HSE06": 0.89}}], "other_atoms_within_4_Å": {"columns": "the atom (and its neighbours), its distance from the defect in Å, C_Q in MHz in the perfect film in r²SCAN, the same here in r²SCAN, LAK and HSE06, and η here in r²SCAN", "rows": ["Zn 57 (4 O) 2.09 20.1 -28.1 -28.4 -29.7 0.61", "O 90 (In3) 2.27 3.72 5.73 5.25 6.05 0.84", "In 10 (4 O, was 5 O) 2.31 215 -210 -208 -224 0.54", "In 39 (5 O) 2.63 220 -276 -274 -289 0.16", "O 79 (InGa2) 2.83 3.38 3.54 3.35 3.64 0.65", "O 96 (In2Ga) 2.86 5.95 6.43 5.99 6.72 0.46", "O 83 (In2GaZn) 2.88 -4.17 3.41 3.14 3.53 0.86", "O 92 (InZn2) 2.91 4.58 4.43 4.12 4.65 0.65", "O 126 (In3Zn) 3.37 -1.88 -2.12 -2.04 -2.26 0.73", "O 72 (In2Ga) 3.58 5.15 5.15 4.70 5.42 0.69", "O 105 (In3) 3.58 5.43 5.39 4.96 5.70 0.32", "Ga 53 (4 O) 3.75 12.9 30.8 30.9 32.3 0.37", "O 82 (InGaZn) 3.75 4.57 -3.66 -3.52 -3.81 0.98"]}, "run_times": ["r²SCAN ground state, with core levels and field gradients, in VASP, 2 runs (167 to 168 atoms): 603 to 889 s each on 16 vCPUs (AMD EPYC, Intel Xeon).", "LAK ground state, with core levels and field gradients, in VASP (167 atoms): 982 s on 16 vCPUs (AMD EPYC).", "HSE06 ground state, with core levels and field gradients, in VASP (167 atoms): 5,110 s on 16 vCPUs (AMD EPYC)."]}